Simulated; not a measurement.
{"formula": "Y2Ru2In", "space_group": "P4/mbm", "property": "Bader charges", "method": {"name": "r²SCAN, with Bader's analysis of the density", "program": "our DFT code", "known_error": "In our tests on over 100 crystals, our DFT code's and VASP's mean charges of an element differed by 0.01 e in the median, and by about 0.3 e at most, in perchlorates, where our DFT code's match a calculation with all the electrons."}, "notes": ["A Bader charge is not an oxidation state: in a salt it's usually smaller, and in an alloy it also counts how the atoms share the space.", "Our own script averages the atoms' charges, and gives any maximum of the density on a bond between two like atoms of a non-metal or metalloid to those atoms.", "Electrons between the atoms, as in an electride, count as an atom's unless the density has a maximum there."], "values": {"mean_charges_e": {"Y": 1.58, "Ru": -1.38, "In": -0.42}, "mean_basin_volumes_Å3": {"Y": 15.8, "Ru": 24.8, "In": 25.0}}, "structure": {"cell": {"a": 7.061, "c": 4.257}, "sites": [["Y", "4g", 0.1783, 0.6783, 0], ["Ru", "4h", 0.3766, 0.8766, 0.5], ["In", "2b", 0, 0, 0.5]], "relaxed_in": "r²SCAN", "starting_structure": "a calculated one from the Alexandria database"}, "ground_state": {"method": "r²SCAN", "program": "our DFT code", "energy_above_hull_meV_per_atom": 58, "magnetic_order": "none"}, "run_times": {"this_property": ["Our DFT code, r²SCAN single point with Bader charges (10 atoms, 400 k-points): 37 s on 4 vCPUs (Intel Xeon)."]}}